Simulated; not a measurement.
{"formula": "LaHgGe", "space_group": "C2/m", "property": "orbital make-up of the electronic states", "method": {"name": "r²SCAN, with Löwdin's projections of the states", "program": "our DFT code", "known_error": "In our tests on 61 crystals, our DFT code and VASP agreed within 0.05 eV on a centre and 1 point on a share nine times in ten, but another choice of orbitals often changes a share by 10 to 60% of itself, and typically moves a centre by 0.1 eV, or by 0.3 for an early metal's d and 0.7 for a metal's p."}, "notes": ["Our DFT code projects the states on free atoms' orbitals, made orthogonal by Löwdin's method, and our own script averages over energy, so counts and shares are approximate.", "A shell's centre is the mean energy of the middle 80% of its filled states, over all its element's atoms, and its marks are the means around their 10% and 90% points. Its count includes its share of the bonds, so a formally empty shell has one too.", "Energies are from the Fermi level, and states are counted down to −12 eV, or −17 for La 5d, Hg 5d, Ge 4s and Ge 4p. A shell may have gaps between its marks, so its centre is a mean and needn't be a level. Weight in a distant band can pull a mark far out, and the centre too.", "Densities of states are of both spins, and are converged to about 5%, except beside narrow peaks and in dips. Those at the Fermi level are averaged over about 0.1 eV, so beside a steep edge they take in its tail.", "The rest of the states lies in shells that aren't named, such as most elements' outer s, or in no orbital, as between the atoms. Most metals' empty p shells aren't projected on, so their neighbours' counts and shares take in part of that weight.", "The d shell of La is wide enough to take in part of the neighbours' states, so its weight in the filled states and at the Fermi level can be too high.", "The f shell of La is empty in the free atom, so its count is mixed in from other states, and its weight in the filled states and at the Fermi level depends much on the projection.", "These states are calculated without spin–orbit coupling, which would split Hg 5d."], "structure": {"cell": {"a": 16.899, "b": 4.593, "c": 4.123, "beta": 103.28}, "sites": [["La", "4i", 0.1022, 0, 0.3457], ["Hg", "4i", 0.2822, 0, 0.1983], ["Ge", "4i", 0.4522, 0, 0.2092]], "relaxed_in": "r²SCAN", "starting_structure": "a calculated one from the Alexandria database"}, "values": {"filled_shells": {"La 5d": {"electrons_per_atom": 2.3, "centre_eV": -2.26, "lower_mark_eV": -7.4, "upper_mark_eV": -0.3}, "La 4f": {"electrons_per_atom": 0.2, "centre_eV": -1.89, "lower_mark_eV": -6.2, "upper_mark_eV": -0.2}, "Hg 5d": {"electrons_per_atom": 9.9, "centre_eV": -7.59, "lower_mark_eV": -8.3, "upper_mark_eV": -6.8}, "Ge 4s": {"electrons_per_atom": 1.4, "centre_eV": -8.61, "lower_mark_eV": -10.7, "upper_mark_eV": -4.1}, "Ge 4p": {"electrons_per_atom": 2.8, "centre_eV": -2.81, "lower_mark_eV": -6.9, "upper_mark_eV": -1.1}}, "states_at_the_fermi_level_per_eV_per_atom": 0.47, "mean_states_per_eV_per_atom_in_ranges_from_the_fermi_level": {"−1.5 to 0 eV": 0.44, "−0.3 to 0 eV": 0.43, "0 to 0.3 eV": 0.6, "0 to 1.5 eV": 0.68}, "shares_at_the_fermi_level_percent": {"La 5d": 53, "Ge 4p": 15, "La 4f": 7, "Ge 4s": 3, "Hg 5d": 1, "the rest": 22}, "states_at_the_fermi_level_per_eV_per_atom_of_its_element": {"La 5d": 0.75, "La 4f": 0.099, "Hg 5d": 0.013, "Ge 4s": 0.043, "Ge 4p": 0.21}}, "ground_state": {"method": "r²SCAN", "program": "our DFT code", "energy_above_hull_meV_per_atom": 0, "magnetic_order": "none"}, "notes_on_the_results": {"notes": ["Within 1.5 eV of the Fermi level the density of states, per eV and atom and averaged over about 0.1 eV, is highest (1.14) at +1.35 eV. Within 1.5 eV of the Fermi level it is lowest (0.37) at −1.15 eV."]}, "run_times": {"this_property": ["Our DFT code, r²SCAN single point with density of states (6 atoms, 576 k-points, 3,600-point k-mesh for the density of states): 80 s on 16 vCPUs (Intel Xeon)."]}}